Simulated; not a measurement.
{"formula": "Y2Mo2O7", "space_group": "I4_1/a", "property": "relaxed structure and formation energy", "method": {"name": "r²SCAN+U (U = 2.7 eV on Mo)", "program": "our DFT code", "known_error": "On oxides and halides with a U in our tests, it missed measured formation enthalpies by 0.03 eV per atom and volumes by 1% on average. Its competing phases and elements may have used one too. Put on one zero, their energies agreed within 0.13 meV per atom in nine of ten, but about one magnetic run in fifty ended in another state."}, "notes": ["A learned potential took the relaxation's first steps, and DFT finished it. No distortion of lower symmetry was looked for, except any that an order of spins or orbitals brings, so the crystal may be unstable against one.", "The hull is built from a list of measured and predicted phases of these elements, in the same method. Most of those were relaxed by a learned potential and then loosely by DFT, which in a few left the potential's cell as it was.", "The energies of the metals with a U, and of O₂, F₂ and Cl₂, each have a shift that is fitted to measured formation enthalpies.", "A label such as O1 counts that element's sites, in the structure's order.", "The formation energy is relative to hcp Y (ferromagnetic in r²SCAN, unlike the real metal; the moments lower that metal by about 40 meV per Y atom), Mo's fitted energy and O₂'s fitted energy.", "The relaxed crystal is itself among the listed phases, one from the Materials Project.", "In r²SCAN+U, our DFT code puts Mo₂O₃, of which our lists have no measured sample, 0.2 eV per Mo below a mixture of Mo and MoO₂, with the metal at its fitted energy. VASP, whose U acts on other orbitals, puts it 0.1 eV above. So the energy of a reaction in which trivalent Mo changes its valence is unsure by a few tenths of an eV per Mo, which can bear on the energy above the hull. The U also works against Mo–Mo bonds, and removes the pairs of MoO₂'s measured structure.", "The gap in r²SCAN+U may be too narrow, but a U on Mo or W can also open a gap in a crystal that is really a metal.", "r²SCAN+U can choose the wrong magnetic order, or give one to a crystal that really has none.", "With a U, an order of the d orbitals can distort a crystal far more than it really does."], "caution": "Some of these results are doubtful; see the notes after them.", "values": {"formation_energy_eV_per_atom": -2.962, "energy_above_hull_meV_per_atom": 0, "band_gap_eV": 0.87, "gap_is_direct": false, "least_direct_gap_eV": 1.26, "density_g_per_cm3": 5.86, "volume_Å3_per_atom": 12.41, "magnetic_order": "ferromagnetic", "kind_of_order_is_decided_in_this_method": true, "net_moment_μB_per_formula_unit": 4.0, "dimensions_of_bonding": 3, "is_polar": false, "nearest_neighbours_Å": {"Mo–O": 2.0, "Y–O": 2.23}, "neighbours": {"Y": "8 O at 2.23 to 2.53 Å [distorted YO₈ cube]", "Mo": "6 O (2 at 2.00, 2 at 2.03 and 2 at 2.07 Å) [MoO₆ octahedron, angles 79 to 101°]", "O1": "4 Y at 2.23 Å", "O2": "2 Mo at 2.03 Å (128° apart) and 2 Y at 2.47 Å", "O3": "2 Mo at 2.00 and 2.07 Å (127° apart) and 2 Y at 2.41 and 2.53 Å"}, "shortest_distances_of_other_pairs_Å": {"Y–Y": 3.64, "Y–Mo": 3.64, "Mo–Mo": 3.64}, "lowest_mixture_of_other_formulas": [{"formula": "Y5Mo2O12", "space_group": "C2/m", "share_of_atoms": 0.576, "formation_energy_eV_per_atom": -3.344, "structure_is_from": "the Materials Project"}, {"formula": "MoO2", "space_group": "P4_2/mnm", "share_of_atoms": 0.273, "formation_energy_eV_per_atom": -2.052, "structure_is_from": "the Materials Project"}, {"formula": "YMoO3", "space_group": "Pnma", "share_of_atoms": 0.151, "formation_energy_eV_per_atom": -2.965, "structure_is_from": "the Materials Project"}], "energy_above_that_mixture_meV_per_atom": -28}, "measured": ["Measured at an unlisted temperature, in space group Fd-3m: a = 10.230 Å (Reimers et al., Journal of Solid State Chemistry 72, 390, 1988; COD 1530637). The relaxed volume is 2.0% larger. The relaxed crystal is less symmetric than the measured one: its cell's shape differs by strains of up to 0.2%, and its atoms are displaced by up to 0.09 Å.", "Measurements find no magnetic order, at 1.8 K, by elastic neutron scattering (a spin glass below 22 K; quoted by Gardner et al., arXiv:0906.3661, 2009).", "The measured Weiss temperature is −200 K (quoted by Ofer et al., arXiv:1009.4682, 2010).", "Measured on Y2Mo2O7 (Fd-3m): volume 12.17 Å³/atom (diffraction)."], "structure": {"origin_choice": 2, "cell": {"a": 7.288, "c": 10.278}, "sites": [["Y", "8c", 0, 0, 0], ["Mo", "8d", 0, 0, 0.5], ["O", "4a", 0, 0.25, 0.125], ["O", "8e", 0, 0.25, 0.4129], ["O", "16f", 0.2102, 0.0337, 0.6334]], "relaxed_in": "r²SCAN+U (U = 2.7 eV on Mo)", "before_relaxation": {"source": "a measured one from the Crystallography Open Database", "space_group": "Fd-3m", "origin_choice": 2, "cell": {"a": 10.23}, "sites": [["Y", "16c", 0, 0, 0], ["Mo", "16d", 0.5, 0.5, 0.5], ["O", "8a", 0.125, 0.125, 0.125], ["O", "48f", 0.4118, 0.125, 0.125]]}}, "notes_on_the_results": {"notes": ["The crystal's relaxation began in space group Fd-3m with 22 atoms in the primitive cell, and didn't keep that symmetry.", "Through its 8 O, Y shares edges with 6 Y and 6 Mo. Through its 6 O, Mo shares edges with 6 Y, and corners with 6 Mo (Mo–O–Mo 127 to 128°).", "No other structure of this formula was found to lie lower.", "The gap depends on the magnetic order: on the k-points of the final runs in r²SCAN+U, an order with opposed spins at +9.6 meV per Mo has a gap about 0.3 eV wider than the given order's.", "Occupations of the d shells' natural orbitals, out of 1 for each spin, with U = 2.7 eV on Mo: Mo, majority 0.97, 0.96, 0.38, 0.36, 0.30 and minority 0.33, 0.31, 0.19, 0.14, 0.12.", "The electrons with a U may settle in several states, and this is the lowest that a search found in this cell. The orbitals with a U have less symmetry than the starting structure, and the atoms were free to follow.", "The band gap is indirect, from a point near k = (0.67, 0.28, 0) to Γ. Both edges of the gap belong to the majority spin. The least direct gap within one spin lies at a point near k = (0.22, 0.62, 0). Here k is in the reciprocal axes of the conventional cell."]}, "run_times": {"relaxation_and_ground_state": ["Our DFT code, r²SCAN+U single point (22 atoms, 4×4×4 k-mesh, spin-polarised): 73 s on 4 vCPUs (AMD EPYC 7571).", "Our DFT code, r²SCAN+U search for the lowest filling of the orbitals, 3 runs (22 atoms, 2×2×2 k-mesh, spin-polarised, light settings): 8 s to 5.0 min each on 4 vCPUs, summing to 6.7 min.", "Our DFT code, r²SCAN+U single point, 16 runs: from 9 s (22 atoms, 4×4×4 k-mesh, light settings) to 3.3 min (44 atoms, 32 k-points, spin-polarised, light settings) on 4 vCPUs, summing to 13 min.", "Our DFT code, r²SCAN+U single point (44 atoms, 32 k-points, spin-polarised, light settings): 63 s on 16 vCPUs (Intel Xeon).", "Our DFT code, r²SCAN+U relaxation, 2 runs (spin-polarised): 20 s (22 atoms, 4×4×4 k-mesh, 5 steps) and 5.1 min (44 atoms, 24 k-points, 9 steps) on 4 vCPUs (AMD EPYC).", "Our DFT code, r²SCAN+U relaxation, 6 runs (spin-polarised): from 4 s (22 atoms, 5×5×5 k-mesh, 2 steps) to 11 s (44 atoms, 108 k-points, 2 steps) on one H100 GPU, summing to 40 s.", "Our DFT code, r²SCAN+U relaxation (22 atoms, 4×4×4 k-mesh, spin-polarised, 8 steps): 20 s on 16 vCPUs (Intel Xeon 6975P-C).", "Our DFT code, r²SCAN+U single point with band energies (22 atoms, 6×6×6 k-mesh, bands at 82 k-points, spin-polarised): 25 s on 16 vCPUs (AMD EPYC).", "Our DFT code, r²SCAN+U single point with band energies (22 atoms, 6×6×6 k-mesh, bands at 29 k-points, spin-polarised): 4 s on one H100 GPU.", "Together these used 2.2 vCPU-hours and 44 s of an H100."]}}